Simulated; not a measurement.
{"property": "binding of a point defect to a dislocation", "host": "AlSb", "host_structure": "zinc-blende", "dislocation": "30° Shockley partial", "burgers_vector": "1/6⟨112⟩, 2.52 Å long", "line": "⟨110⟩", "glide_plane": "{111}", "core": "Al core", "form": "glide set, with its core atoms paired along the line", "defect": "interstitial Be", "series": ["Interstitials at the 30° Shockley partial (Al core) in AlSb, by defect", "Interstitial Be at the dislocations of AlSb, by dislocation"], "definition": "The defect's energy in the perfect crystal less that at its best place found at the core, each over the same cell without it, so that a positive value means attraction. The defect is defined by the atoms added and removed, and may take any shape. The main value has the Fermi level at the middle of each method's own gap, and on each side the charge that HSE06 makes stable there, among those found. The cores' own bands keep their filling.", "cell": "A periodic cell of 576 atoms, 17.5 Å long along the line, has two straight dislocations of opposite sign, joined by a ribbon of intrinsic stacking fault. Each lies 21 Å from the nearest other, and the cell was strained to cancel its mean stress, except along the line. The two cores are chemically unlike, and can carry opposite charges, which shifts each one's electrostatic potential. One dislocation takes the defect.", "method": "Plane-wave PAW DFT in our DFT code, at 0 K, with no vibrations or spin–orbit coupling. Every run has a cutoff of 330 eV (the middle of its fade, and below the program's default for many elements), with our DFT code's larger frozen core for Sb, and Gaussian smearing of 0.01 eV. r²SCAN relaxed the structures, at its own lattice. The values in HSE06 and a dielectric-dependent r²SCAN hybrid (9.7% exact exchange, which is 1/ε∞ in r²SCAN) are single points on those. Each supercell's energy follows our DFT code's search for lower electronic states, magnetic ones included. The reference is a perfect supercell of 576 atoms with the same length along the line. Forces are under 0.02 eV/Å, at the k-point (¼, ¼, ¼). Charged cells have Kumagai and Oba's correction, with r²SCAN's static permittivity (a mean of 11.6), and the two cells are aligned by the potential at the atoms farthest from the cores. A charge counts only where our own test finds its carriers bound to the defect, and not spread through the cell or along a core. A carrier that only a hybrid's own relaxation would trap is missed.", "search": "At the core the learned potential PET-MAD made 96 relaxations, from unlike hollows and other places and from random leaps. At each charge of the main search another learned potential relaxed 76 starts. In 104 more in all, the interstitial had changed places with a near atom. DFT relaxed 25 structures: the lowest of those, and at other charges its own lowest and some with a bond opened. The perfect crystal was searched likewise, with 21 in DFT.", "known_errors": "This kind of calculation missed its small check against measurements. In Si, r²SCAN binds neutral O 44% and neutral B 90% more strongly than measured, and neutral Au 53% more weakly, though measurements average over sites. A weaker check of sites, mostly against images of nitride alloys, passed with 9 of 10: in eight cases in GaN, AlN and diamond (four from one experiment) r²SCAN puts the solute on the observed side of the core, as its size alone would, and in GaN it picks the dislocation that gathers more Al, but not the one that gathers more Mg. Binding energies in other hosts, and the charge levels, are unchecked. In 15 repeats, a cell with 1.8 times the atoms changed r²SCAN's binding by 0.025 eV (3%) on average, and by up to 0.08 eV (20%) for a charged dopant in GaAs. In 5, a longer line changed it by 0.016 eV (1%) on average. In 29 random cases, two searches from different seeds, one twice as wide and neither with exchanges of atoms, gave main values within 0.05 eV in 25. For a vacancy and an interstitial in SiC they differed by 0.6 and 0.7 eV (19 and 66%). In 6 cases the energy at some charge differed by over 0.1 eV, so the other charges and the levels are less sure. On 67 bindings in 14 semiconductors, r²SCAN in VASP differed by 0.024 eV (2%) on average, and at most by 0.18 eV (43%), for Cu in InP. That leaves out five in which VASP ended in another spin state, and those in which it gave no value. In 58 tests of r²SCAN, PBEsol and RPBE on small cells, these settings gave forces within 0.5% of those at 600 eV with the default cores.", "charge": {"at_the_core": 0, "in_the_perfect_crystal": 0}, "binding_energy_eV": {"r²SCAN": 0.34, "HSE06": 0.43, "dielectric-dependent r²SCAN hybrid": 0.37}, "by_charge": {"+2": {"r²SCAN at the core": "2 Al + 2 Sb at 2.34–2.60 Å, 0.0 μB", "r²SCAN in the perfect crystal": "3 Sb + 3 Al at 2.50–2.77 Å, 0.0 μB", "binding_eV": {"r²SCAN": 1.07, "HSE06": 1.12}}, "+1": {"r²SCAN at the core": "4 Sb + 1 Al at 2.42–2.63 Å, 1.0 μB", "r²SCAN in the perfect crystal": "4 Sb + 1 Al at 2.42–2.62 Å, 1.0 μB", "binding_eV": {"r²SCAN": 0.59, "HSE06": 0.6}}, "0": {"r²SCAN at the core": "4 Sb + 1 Al at 2.48–2.95 Å, 0.0 μB", "r²SCAN in the perfect crystal": "4 Sb + 1 Al at 2.44–2.61 Å, 0.0 μB", "binding_eV": {"r²SCAN": 0.34, "HSE06": 0.43}}, "−1": {"r²SCAN at the core": "not calculated", "r²SCAN in the perfect crystal": "3 Al + 3 Sb at 2.44–2.72 Å, 1.0 μB, and metastable, as freeing carriers to a band gains 0.92 eV"}, "−2": {"r²SCAN at the core": "changes the other dislocation's bonds, probably by passing carriers to it", "r²SCAN in the perfect crystal": "2 Al + 3 Sb at 2.33–2.65 Å, 0.0 μB, and metastable, as freeing carriers to a band gains 0.59 eV"}}, "charge_levels": {"about": "Transitions between the charges that count, in eV above the perfect crystal's valence edge, so with no shallow, hydrogen-like ones. HSE06 has only the charges that r²SCAN makes stable, or nearly so, in or near its gap, at the core or in the crystal. The core's are given only within the window in which the clean core stays neutral, as judged by the clean array's bands and by opening a bond to trap two carriers.", "r²SCAN": {"crystal's_gap": 1.52, "in_the_perfect_crystal": {"+2/+1": 0.26, "+1/0": 0.31}, "window": [0.14, 1.0], "at_the_core": {"+2/0": 0.65}, "binding_eV_with_the_Fermi_level_at_the_window's_ends": [1.07, 0.34]}, "HSE06": {"crystal's_gap": 1.79, "in_the_perfect_crystal": {"+2/0": 0.42}, "window": [0.28, 1.35], "at_the_core": {"+2/0": 0.77}, "binding_eV_with_the_Fermi_level_at_the_window's_ends": [1.12, 0.43]}}, "by_place": {"about": "r²SCAN's binding at each unlike place that it relaxed, with the charge +2 there and in the perfect crystal.", "columns": ["x from the core's middle (Å)", "y", "the clean site's volume (% over the crystal's)", "nearest atoms", "binding (eV)"], "rows": [[0.0, 0.7, 0.8, "2 Al + 2 Sb at 2.34–2.60 Å", 1.07], [0.1, 0.6, 0.4, "1 Al + 3 Sb at 2.38–2.46 Å", 1.02], [1.0, 2.5, -1.9, "4 Al + 3 Sb at 2.49–3.04 Å", 0.98], [1.8, 1.5, -1.5, "3 Al + 3 Sb at 2.30–2.74 Å", 0.88], [0.1, 0.5, 0.4, "3 Sb + 1 Al at 2.38–2.53 Å", 0.82], [-3.5, 0.2, 1.4, "4 Sb + 1 Al at 2.45–2.78 Å", 0.79], [2.4, 1.8, -0.7, "3 Al + 4 Sb at 2.42–2.84 Å"], [-3.6, 0.2, 1.4, "4 Sb + 1 Al at 2.39–2.68 Å"], [0.0, 0.6, -0.2, "2 Al + 3 Sb at 2.41–2.84 Å"]]}, "structures_in_r²SCAN": {"about": "Of the main states. Atoms are given in Å from the guest, with z along the line, and at the core y normal to {111}. The crystal's nearest neighbours are 2.68 Å apart. An interstitial's clean site is the six nearest atoms of the clean cell. A Löwdin charge depends on its basis, and suits only a comparison of the two places.", "clean_core": {"period_ang": 8.74, "in_8.74_ang_of_line": {"rings_of_3_4_5_or_7_atoms": {"5": 3}, "atoms_without_their_four_usual_neighbours": {"Al bonded to 1 Al and 3 Sb": 2}}, "shortest_and_longest_bonds_ang": {"Al–Sb": [2.63, 2.77], "Al–Al": [2.62, 2.62]}, "least_and_greatest_bond_angle_deg": [86, 129]}, "at_the_core": {"ang_from_the_core's_middle": 3.4, "side": "level with its middle", "clean_site's_Voronoi_volume_percent_over_the_crystal's": 1.7, "nearest_atoms": "4 Sb + 1 Al at 2.48–2.95 Å", "host_atoms_that_moved_over_0.3_bonds": 1, "Lowdin_charge_e": 1.31, "moment_added_to_the_cell_muB": 0.0, "atoms": ["Be 0.00 0.00 0.00", "Sb -2.33 -0.85 0.15", "Sb -0.14 2.49 -0.05", "Sb 1.11 -0.84 2.14", "Sb 1.23 -0.84 -2.09", "Al 2.89 0.56 -0.05", "Al 1.52 -3.48 -1.71", "Al -2.30 -3.51 0.40", "Al 2.27 3.58 -0.20", "Al -3.77 -0.03 -1.96", "Al -0.10 -0.04 -4.31", "Al -1.38 3.51 2.11", "Al -3.72 -0.03 2.28", "Al -1.39 3.51 -2.19", "Al -0.04 -0.03 4.44", "Al 3.43 0.28 2.88", "Al 1.52 -3.46 2.67"]}, "in_the_perfect_crystal": {"nearest_atoms": "4 Sb + 1 Al at 2.44–2.61 Å", "host_atoms_that_moved_over_0.3_bonds": 1, "Lowdin_charge_e": 1.31, "moment_added_to_the_cell_muB": 0.0, "relaxation_volume_from_the_cell's_pressure_ang3": -0.1, "atoms": ["Be 0.00 0.00 0.00", "Sb 1.15 -0.81 -1.99", "Al -1.18 0.83 2.04", "Sb -0.04 2.61 0.06", "Sb -2.47 -0.84 0.06", "Sb 1.18 -0.84 2.17", "Al -0.05 0.04 -4.22", "Al 3.68 0.04 -2.07", "Al 1.19 -3.48 -2.07", "Al -1.34 3.60 -2.07", "Al 2.46 3.60 0.12", "Al 3.71 0.06 2.29", "Al 1.18 -3.52 2.29", "Al -3.84 0.06 -2.07", "Al -2.57 -3.52 0.12", "Al -1.32 3.62 2.28", "Al -3.85 0.03 2.28", "Al -0.05 0.03 4.48"]}}, "run_times": ["r²SCAN relaxation of the host alone in the dipole's cell, with a search for lower electronic states, in our DFT code (576 atoms): 37 s on one H100.", "a search of a defect's sites and shapes, with the learned potential PET-MAD, 2 runs (576 atoms): 285 to 423 s each on 16 vCPUs (AMD EPYC 9755).", "r²SCAN relaxation of the defect in the dipole's cell, with a search for lower electronic states, in our DFT code, 25 runs (577 atoms): 38 to 489 s each on one H100.", "relaxations with a learned potential, and not DFT, 14 runs (577 atoms): 5 to 15 s each on one shared H100.", "r²SCAN relaxation of the host after the guest has left, in the dipole's cell, with a search for lower electronic states, in our DFT code, 6 runs (576 atoms): 34 to 147 s each on one H100.", "HSE06 single point of the defect in the dipole's cell, with a search for lower electronic states, in our DFT code, 3 runs (577 atoms): 67 to 77 s each on one H100.", "HSE06 single point of the host alone in the dipole's cell, with a search for lower electronic states, in our DFT code (576 atoms): 66 s on one H100.", "r²SCAN relaxation of carriers that the clean core traps, in the dipole's cell, with a search for lower electronic states, in our DFT code, 2 runs (576 atoms): 34 to 206 s each on one H100.", "HSE06 single point of carriers that the clean core traps, in the dipole's cell, with a search for lower electronic states, in our DFT code (576 atoms): 61 s on one H100.", "dielectric-dependent r²SCAN hybrid single point of the defect in the dipole's cell, with a search for lower electronic states, in our DFT code (577 atoms): 96 s on one H100.", "dielectric-dependent r²SCAN hybrid single point of the host alone in the dipole's cell, with a search for lower electronic states, in our DFT code (576 atoms): 89 s on one H100.", "r²SCAN relaxation of the host alone in the perfect supercell, with a search for lower electronic states, in our DFT code (576 atoms): 31 s on one H100.", "r²SCAN relaxation of the defect in the perfect supercell, with a search for lower electronic states, in our DFT code, 21 runs (577 atoms): 36 to 197 s each on one H100.", "HSE06 single point of the defect in the perfect supercell, with a search for lower electronic states, in our DFT code, 3 runs (577 atoms): 62 to 64 s each on one H100.", "HSE06 single point of the host alone in the perfect supercell, with a search for lower electronic states, in our DFT code (576 atoms): 67 s on one H100.", "dielectric-dependent r²SCAN hybrid single point of the defect in the perfect supercell, with a search for lower electronic states, in our DFT code (577 atoms): 99 s on one H100.", "dielectric-dependent r²SCAN hybrid single point of the host alone in the perfect supercell, with a search for lower electronic states, in our DFT code (576 atoms): 93 s on one H100."]}